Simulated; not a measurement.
{"formula": "ZnSe2", "space_group": "Pa-3", "property": "lattice thermal conductivity", "of": {"temperature_K": 300}, "method": {"name": "the phonons' Boltzmann equation with three-phonon, four-phonon and isotope scattering, and wave-like tunnelling between branches, on forces from r²SCAN", "program": "The DFT code, phono3py 4.13 and FourPhonon 1.3, with our own scripts for the force constants", "known_error": "In our test of r²SCAN near 300 K on 7 crystals with such strongly damped phonons, it was typically a factor of 1.4 from the measured value, and mostly too low."}, "notes": ["The conductivity is a mean over directions, for the perfect lattice as it is at 0 K, whether or not that survives to this temperature.", "The force constants were fitted to the forces in 62 randomly displaced supercells, with Born charges found by perturbation theory with r²SCAN.", "The strongest bonds set the cubic forces' share, which says little of a loosely held atom.", "The carriers' medians are weighted by the heat that each mode carries, and that of the free path needn't be the product of the other two. These medians follow whichever modes still carry the heat, so more scattering can raise them.", "Branches are counted from the lowest at each wavevector.", "The phonons' mesh has 729 wavevectors, and a listed mode's share of the heat is that of all its equivalent wavevectors together. The modes nearest Γ also stand for the longer waves that the mesh misses, so their shares, and those of the lowest frequencies, depend on the mesh.", "Tunnelling between branches is in the conductivity, and is left out of the shares of the heat and of the medians.", "The grains' walls are taken to scatter every phonon.", "Wavevectors q are in the reciprocal axes of the conventional cell.", "The remaining notes are on the crystal's structure and ground state.", "The gap in r²SCAN is typically 20 to 30% too narrow, by our tests."], "caution": "Some of these results are doubtful; see the notes after them.", "structure": {"cell": {"a": 6.307}, "sites": [["Zn", "4a", 0, 0, 0], ["Se", "8c", 0.3917, 0.3917, 0.3917]], "relaxed_in": "r²SCAN", "starting_structure": "a calculated one from the Materials Project"}, "values": {"conductivity_W_per_m_K": 1.4, "isotopically_pure_conductivity_W_per_m_K": 1.4, "conductivity_in_100_nm_grains_W_per_m_K": 1.1, "frequency_below_which_heat_is_carried_in_100_nm_grains_cm-1": {"50%": 51, "90%": 128}, "percent_of_heat_by_the_lowest_three_branches_in_100_nm_grains": 56, "lattice_thermal_diffusivity_mm2_per_s": 0.75, "isochoric_heat_capacity_MJ_per_m3_K": 1.9, "heat_carriers": {"median_free_path_nm": 11, "median_speed_km_per_s": 2.3, "median_lifetime_ps": 5.8, "percent_of_heat_capacity_that_carries_half_the_heat": 0.47}, "frequency_below_which_heat_is_carried_cm-1": {"50%": 37, "90%": 120}, "percent_of_heat_by_frequency_cm-1": {"0 to 20": 20, "20 to 40": 31, "40 to 60": 17, "60 to 80": 7, "80 to 100": 7, "100 to 120": 8, "120 to 140": 7, "over 140": 4}, "percent_of_heat_by_branch": {"1": 18, "2": 33, "3": 16, "4": 1, "5": 2, "6": 2, "7 to 36": 28}, "modes_that_carry_the_most_heat": [{"branch": 2, "at": "q = (1/9, 0, 0)", "equivalent_wavevectors": 6, "frequency_cm-1": 16, "speed_km_per_s": 2.6, "lifetime_ps": 72, "percent_of_heat": 10.7}, {"branch": 2, "at": "q = (1/9, 1/9, 0)", "equivalent_wavevectors": 12, "frequency_cm-1": 22, "speed_km_per_s": 2.5, "lifetime_ps": 35, "percent_of_heat": 8.5}, {"branch": 1, "at": "q = (1/9, 0, 0)", "equivalent_wavevectors": 6, "frequency_cm-1": 16, "speed_km_per_s": 2.6, "lifetime_ps": 57, "percent_of_heat": 8.5}, {"branch": 3, "at": "q = (1/9, 1/9, 0)", "equivalent_wavevectors": 12, "frequency_cm-1": 36, "speed_km_per_s": 4.2, "lifetime_ps": 9.7, "percent_of_heat": 6.4}, {"branch": 3, "at": "q = (1/9, 1/9, 1/9)", "equivalent_wavevectors": 8, "frequency_cm-1": 45, "speed_km_per_s": 4.3, "lifetime_ps": 10, "percent_of_heat": 4.2}, {"branch": 3, "at": "q = (1/9, 0, 0)", "equivalent_wavevectors": 6, "frequency_cm-1": 23, "speed_km_per_s": 3.9, "lifetime_ps": 8.4, "percent_of_heat": 2.8}, {"branch": 2, "at": "q = (2/9, 1/9, 0)", "equivalent_wavevectors": 12, "frequency_cm-1": 33, "speed_km_per_s": 2.3, "lifetime_ps": 13, "percent_of_heat": 2.0}, {"branch": 2, "at": "q = (2/9, 0, 1/9)", "equivalent_wavevectors": 12, "frequency_cm-1": 33, "speed_km_per_s": 2.3, "lifetime_ps": 12, "percent_of_heat": 1.9}], "heat_capacity_weighted_anharmonic_linewidth_percent_of_frequency": 5.7, "cubic_forces_at_classical_thermal_displacements_percent_of_harmonic": 19, "four_phonon_percent_of_heat_carrying_phonons_scattering": 12, "tunnelling_percent_of_conductivity": 21}, "ground_state": {"method": "r²SCAN", "program": "dft", "energy_above_hull_meV_per_atom": 135, "magnetic_order": "none"}, "notes_on_the_results": {"notes": ["The conductivity would be 11% higher without four-phonon scattering, and 2% higher in the relaxation-time approximation.", "Our own correction for the longest sound waves, which phono3py's mesh samples poorly, gives 13% of the conductivity.", "Tunnelling isn't calculated again for the mean values without four-phonon scattering, with one isotope of each element and in grains, but is held at 0.31 W/(m K).", "By the fitted force constants, the lowest optical mode at Γ is 59 cm⁻¹, with 84% of its kinetic energy on Zn and 16% on Se; and the lowest mode of the waves that double the cell, at X, is 54 cm⁻¹, moving the atoms mostly across the wavevector, with 58% of its kinetic energy on Zn and 42% on Se.", "At 300 K its phonons are strongly damped. Heat then also shifts their frequencies, which is left out, and can change the value by a third or more.", "A separate calculation of its harmonic spectrum, by frozen waves, found no imaginary mode at its own wavevectors."]}, "run_times": {"this_property": ["Drawing of randomly displaced supercells: 1 s on 4 vCPUs (AMD EPYC).", "r²SCAN single point, 39 runs: from 11 s (36 atoms, 12 k-points) to 52 s (60 atoms, 9 k-points) on 16 vCPUs, summing to 15 min.", "r²SCAN single point, 27 runs: from 22 s (36 atoms, 2×2×2 k-mesh) to 2.6 min (48 atoms, 2×2×2 k-mesh) on 4 vCPUs, summing to 22 min.", "r²SCAN DFPT permittivity and Born charges with their ground state (12 atoms, 5×5×5 k-mesh, further k-points of its own for the field's response): 20 s on 16 vCPUs (AMD EPYC).", "phono3py and FourPhonon, phonon Boltzmann transport with three-phonon scattering and randomly sampled four-phonon processes, after a fit of force constants to given forces (12 atoms, 729 three-phonon q-points): 89 s on 16 vCPUs (AMD EPYC).", "Together these used 5.9 vCPU-hours."]}}